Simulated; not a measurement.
{"formula": "V2Cr2C3", "space_group": "C2/m", "property": "phonon spectrum", "method": {"name": "harmonic phonons by finite displacements in r²SCAN", "program": "The DFT code for the forces and phonopy 4.13 for the interpolation, with our own scripts for the force constants and sums", "known_error": "In our tests on crystals that r²SCAN makes magnetic metals, the highest optical frequency at Γ, without any longitudinal shift, was typically 4% from the measured one and at worst 19% (12 crystals), but it gave a stable ferromagnet (hcp Co) a large imaginary mode in two programs."}, "notes": ["The force constants are from frozen waves at 14 distinct wavevectors, on a superlattice that is at least 11 Å across.", "The electrons are smeared by 0.15 eV, which weakens any anomaly that comes from the Fermi surface.", "The sums over the modes are given whether or not the crystal survives to each temperature, and leave out anharmonicity, thermal expansion, the electrons' part and the spins' part.", "The k-points can move a metal's low modes far: in our tests a denser mesh raised one by half in one metal, and made a large imaginary one real in another.", "The spectrum is that of this magnetic state, and weak moments that the real metal lacks could hide an instability.", "An instability that the Fermi surface causes between the calculated wavevectors could be missed, as could a weak one to a uniform strain.", "The Debye temperature is that of a Debye spectrum with the same mean frequency, and can lie far from the usual one, which rests on the sound waves.", "The dispersion's lines are in the reciprocal axes of the conventional cell, and run from Γ up to the wave that doubles the primitive cell. A point with * is interpolated, which is least sure for the lowest branches, and can make a real mode imaginary.", "Wavevectors q are in the reciprocal axes of the conventional cell.", "The remaining notes are on the crystal's structure and ground state.", "r²SCAN puts the magnetic metals Cr, Fe and Co too low in energy beside many of their compounds, so one that has been made can seem unstable, most of all where that element is among its competing phases.", "r²SCAN can give a metal moments that are too large, or that the real one lacks, and can choose the wrong order."], "values": {"has_imaginary_modes": false, "highest_frequency_cm-1": 745, "optical_frequencies_at_gamma_cm-1": [204, 233, 235, 244, 254, 272, 319, 322, 385, 571, 600, 610, 622, 648, 667, 687, 719, 731], "frequencies_at_zone_boundary_cm-1": {"q = (0, 0, 1/2)": [89, 137, 186, 187, 199, 246, 247, 252, 278, 299, 306, 374, 582, 608, 613, 619, 644, 664, 666, 704, 734], "q = (1, 0, 0)": [100, 149, 198, 201, 203, 215, 246, 247, 258, 305, 321, 359, 568, 604, 612, 619, 653, 669, 684, 691, 742], "q = (1, 0, 1/2)": [107, 177, 200, 204, 219, 228, 236, 261, 265, 302, 316, 335, 571, 602, 603, 628, 655, 664, 671, 683, 742], "q = (1/2, 1/2, 1/2)": [163, 209, 221, 232, 252, 262, 263, 273, 299, 317, 341, 369, 569, 594, 599, 657, 667, 675, 691, 696, 726], "q = (1/2, 1/2, 0)": [166, 180, 230, 246, 247, 250, 274, 294, 323, 328, 329, 347, 573, 600, 607, 652, 668, 676, 697, 701, 730]}, "dispersion_cm-1": {"(ζ, 0, 0)": {"ζ = 0": [0, 0, 0, 204, 233, 235, 244, 254, 272, 319, 322, 385, 571, 600, 610, 622, 648, 667, 687, 719, 731], "ζ = 1/4*": [33, 48, 71, 205, 230, 232, 243, 253, 270, 319, 324, 380, 570, 600, 607, 625, 650, 667, 688, 712, 735], "ζ = 1/2": [64, 93, 135, 205, 223, 224, 243, 250, 265, 318, 325, 369, 568, 600, 605, 628, 653, 667, 688, 700, 739], "ζ = 3/4*": [89, 131, 184, 203, 208, 218, 245, 246, 260, 314, 321, 360, 568, 603, 607, 625, 654, 668, 689, 690, 741], "ζ = 1": [100, 149, 198, 201, 203, 215, 246, 247, 258, 305, 321, 359, 568, 604, 612, 619, 653, 669, 684, 691, 742]}, "(0, ζ, 0)": {"ζ = 0": [0, 0, 0, 204, 233, 235, 244, 254, 272, 319, 322, 385, 571, 600, 610, 622, 648, 667, 687, 719, 731], "ζ = 1/4*": [134, 143, 172, 217, 237, 257, 261, 280, 292, 312, 332, 363, 571, 606, 608, 660, 665, 668, 684, 724, 725], "ζ = 1/2": [173, 175, 224, 243, 250, 256, 263, 309, 314, 324, 335, 348, 572, 603, 604, 650, 664, 689, 689, 702, 730], "ζ = 3/4*": [150, 178, 198, 224, 236, 246, 267, 274, 306, 315, 315, 356, 565, 589, 617, 649, 661, 692, 693, 704, 723], "ζ = 1": [100, 149, 198, 201, 203, 215, 246, 247, 258, 305, 321, 359, 568, 604, 612, 619, 653, 669, 684, 691, 742]}, "(0, 0, ζ)": {"ζ = 0": [0, 0, 0, 204, 233, 235, 244, 254, 272, 319, 322, 385, 571, 600, 610, 622, 648, 667, 687, 719, 731], "ζ = 1/8*": [32, 40, 70, 202, 228, 230, 248, 258, 272, 315, 322, 383, 573, 601, 612, 621, 648, 667, 686, 712, 733], "ζ = 1/4*": [60, 80, 132, 198, 216, 228, 250, 266, 274, 305, 320, 379, 577, 604, 613, 619, 646, 667, 679, 706, 734], "ζ = 3/8*": [81, 117, 179, 193, 199, 231, 248, 268, 277, 296, 313, 375, 580, 607, 613, 619, 644, 666, 668, 704, 734], "ζ = 1/2": [89, 137, 186, 187, 199, 246, 247, 252, 278, 299, 306, 374, 582, 608, 613, 619, 644, 664, 666, 704, 734]}}, "density_of_states": {"bin_width_cm-1": 40, "percent_of_modes": [0, 0, 1, 3, 7, 12, 14, 9, 8, 2, 0, 0, 0, 0, 8, 7, 14, 9, 5]}, "mean_frequency_cm-1": 424, "mean_frequency_by_element_cm-1": {"V": 281, "Cr": 259, "C": 628}, "debye_temperature_of_the_mean_frequency_K": 813, "widest_gap_cm-1": 180, "branch_groups": [{"branches": 12, "range_cm-1": [0, 385], "kinetic_energy_percent": {"V": 48, "Cr": 47}}, {"branches": 9, "range_cm-1": [565, 745], "kinetic_energy_percent": {"C": 94}}], "zero_point_energy_meV_per_atom": 78.8, "vibrational_free_energy_meV_per_atom": {"50 K": 79, "100 K": 78, "200 K": 72, "298 K": 60, "600 K": -11, "1000 K": -158}, "vibrational_entropy_J_per_K_mol_atoms": {"50 K": 0.3, "100 K": 2.4, "200 K": 8.8, "298 K": 15.0, "600 K": 29.2, "1000 K": 41.2}, "isochoric_heat_capacity_J_per_K_mol_atoms": {"50 K": 1.1, "100 K": 5.7, "200 K": 13.1, "298 K": 17.5, "600 K": 22.5, "1000 K": 24.0}, "isochoric_specific_heat_at_298_K_J_per_g_K": 0.507, "mean_on_site_force_constant_N_per_m": {"V": 264, "Cr": 240, "C": 289}, "rms_displacement_along_one_axis_at_298_K_Å": {"V": 0.054, "Cr": 0.059, "C": 0.06}, "rms_displacement_along_one_axis_at_0_K_Å": {"V": 0.036, "Cr": 0.038, "C": 0.05}, "rms_displacement_by_axis_at_298_K_Å": {"V": {"a": 0.052, "b": 0.053, "c": 0.057}, "Cr": {"a": 0.066, "b": 0.056, "c": 0.056}, "C": {"a": 0.061, "b": 0.057, "c": 0.061}}}, "structure": {"cell": {"a": 9.63, "b": 2.913, "c": 5.001, "beta": 101.41}, "sites": [["V", "4i", 0.3754, 0, 0.1123], ["Cr", "4i", 0.1389, 0, 0.3634], ["C", "2a", 0, 0, 0], ["C", "4i", 0.2479, 0, 0.7474]], "relaxed_in": "r²SCAN", "starting_structure": "a calculated one from the Alexandria database"}, "ground_state": {"method": "r²SCAN", "program": "dft", "energy_above_hull_meV_per_atom": 37, "magnetic_order": "antiferromagnetic"}, "notes_on_the_results": {"notes": ["The zone's boundary is listed only where a wave doubles the cell. The softest mode there has 46% of its kinetic energy on V, 40% on Cr and 15% on C, and moves the atoms mostly along a.", "The forces are those of its calculated antiferromagnetic order at 0 K."]}, "run_times": {"this_property": ["r²SCAN single point, 135 runs (spin-polarised): from 54 s (7 atoms, 1,920 k-points) to 16 min (28 atoms, 480 k-points) on 16 vCPUs, summing to 13 h.", "phonopy, phonon spectrum and thermal properties from given force constants (7 atoms): 2 s on 4 vCPUs (Intel Xeon).", "phonopy, phonon density of states from given force constants (7 atoms): 2 s on 4 vCPUs (AMD EPYC).", "phonopy, phonon dispersion from given force constants (7 atoms): 2 s on 4 vCPUs (AMD EPYC).", "Together these used 201 vCPU-hours."]}}